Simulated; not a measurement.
{"formula": "CaBi4Ti4O15", "space_group": "Cmc2_1", "property": "band gap under pressure", "method": {"name": "r²SCAN, from cells of slightly less and more volume with the shape and atoms relaxed, at 0 K", "program": "dft", "known_error": "In our tests of r²SCAN on nine mostly stiff crystals without moments, the gap's dE/d ln V was on average 1.0 eV from the measured one and its dE/dP 7 meV per GPa, though a soft crystal's error per GPa can be many times that."}, "notes": ["The slopes leave out spin–orbit coupling, which can change them.", "The remaining notes are on the crystal's structure and ground state.", "With spin–orbit coupling a gap in r²SCAN is usually too narrow, so it needn't be nearer the real one than the gap without."], "caution": "Some of these results are doubtful; see the notes after them.", "structure": {"cell": {"a": 40.844, "b": 5.415, "c": 5.464}, "sites": [["Ca", "4a", 0, 0.2398, -0.0003], ["Bi", "8b", 0.1012, 0.2452, 0.0219], ["Bi", "8b", 0.2188, 0.2723, 0.0447], ["Ti", "8b", 0.046, 0.2549, 0.4756], ["Ti", "8b", 0.1511, 0.2508, 0.4742], ["O", "4a", 0, 0.3292, 0.4262], ["O", "8b", 0.0385, 0.0395, 0.7285], ["O", "8b", 0.0528, 0.4534, 0.1484], ["O", "8b", 0.0934, 0.1864, 0.4277], ["O", "8b", 0.1369, 0.4862, 0.7195], ["O", "8b", 0.1467, 0.0318, 0.1765], ["O", "8b", 0.1936, 0.3063, 0.4648], ["O", "8b", 0.2501, 0.4895, 0.7676]], "relaxed_in": "r²SCAN", "starting_structure": "a guess, made by putting other elements into another crystal's structure, and relaxing or resizing it with learned potentials"}, "values": {"gap_slope_with_pressure_meV_per_GPa": null, "gap_slope_with_log_volume_eV": null, "least_direct_gap_slope_with_log_volume_eV": null, "hydrostatic_bulk_modulus_GPa": 92.1}, "ground_state": {"method": "r²SCAN", "program": "dft", "energy_above_hull_meV_per_atom": 0, "band_gap_eV": 2.89, "band_gap_with_spin_orbit_eV": 2.74, "magnetic_order": "none"}, "notes_on_the_results": {"notes": ["With 2% less and more volume (steps of 0.02 in ln V), and the shape and atoms relaxed, the pressure changes by +1.95 and −1.73 GPa, which is a bulk modulus of 92.1 GPa. Each 1% of volume changes a by 0.41%, b by 0.22% and c by 0.38%.", "The r²SCAN gap changes by +6 meV when squeezed and by +3 meV when stretched. Those make no single slope. The squeezed side alone gives a dE/d ln V of −0.31 eV and the stretched side 0.17, and neither counts as a result.", "The least direct gap changes by +10 meV when squeezed and by −1 meV when stretched. Those make no single slope. The squeezed side alone gives a dE/d ln V of −0.50 eV and the stretched side −0.04, and neither counts as a result.", "The remaining notes are on the crystal's structure and ground state.", "The ground state's band edges weren't searched for again with spin–orbit coupling, so its gap with that may be too wide.", "Without spin–orbit coupling, a wide gap in r²SCAN of an oxide of Bi is typically within about 10% of the measured edge of absorption."]}, "run_times": {"this_property": ["r²SCAN relaxation in a fixed cell, 6 runs (48 atoms, 100 k-points): from 2.7 min (5 steps) to 5.9 min (8 steps) on 16 vCPUs (Intel Xeon), summing to 28 min.", "r²SCAN single point with band energies, 3 runs (48 atoms, bands at 29 k-points): from 46 s (20 k-points) to 61 s (25 k-points) on 16 vCPUs (Intel Xeon), summing to 2.6 min.", "Together these used 8.1 vCPU-hours."]}}